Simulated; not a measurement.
{"formula": "Ca3As2", "space_group": "P-3m1", "property": "band gap", "method": {"name": "HSE06, without phonons or spin–orbit coupling, but for the values that name the coupling", "program": "dft", "known_error": "In our tests on 150 semiconductors to which it gave 1 to 4 eV, HSE06 missed the measured gap by 0.3 eV on average, and was up to about 1 eV too narrow in ionic ones."}, "caution": "The crystal's structure or ground state is in some doubt; see the notes after the results.", "values": {"band_gap_eV": 1.8, "gap_type": "indirect", "valence_top_at": "Γ", "conduction_bottom_at": "K", "least_direct_gap_eV": 2.09, "least_direct_gap_at": "Γ", "band_gap_with_spin_orbit_eV": 1.79}, "structure": {"cell": {"a": 4.787, "c": 7.043}, "sites": [["Ca", "1a", 0, 0, 0], ["Ca", "2d", "1/3", "2/3", 0.3379], ["As", "2d", "1/3", "2/3", 0.7732]], "relaxed_in": "r²SCAN+rVV10", "starting_structure": "a calculated one from the Alexandria database"}, "ground_state": {"method": "r²SCAN+rVV10", "program": "dft", "energy_above_hull_meV_per_atom": 22, "band_gap_eV": 1.47, "magnetic_order": "none"}, "notes_on_the_results": {"notes": ["The gap with spin–orbit coupling is HSE06's, less the 0.01 eV that the coupling takes from the gap in r²SCAN on this structure.", "The remaining notes are on the crystal's structure and ground state.", "The crystal lies 22 meV per atom above another structure of this formula, one from our own calculations in space group Pnma."]}, "run_times": {"this_property": ["HSE06 single point with band energies (5 atoms, 144 k-points, bands at 1 k-point): 24 s on 16 vCPUs (AMD EPYC).", "r²SCAN single point, 2 runs (5 atoms): 5 s (100 k-points) and 7 s (288 k-points) on 4 vCPUs (AMD EPYC).", "r²SCAN single point with band energies, 2 runs (5 atoms, 100 k-points): 5 s (bands at 7 k-points) and 10 s (bands at 69 k-points) on 4 vCPUs (AMD EPYC).", "r²SCAN+SOC single point with band energies (5 atoms, 100 k-points, with a search for the band edges over many further k-points): 7 s on 16 vCPUs (AMD EPYC).", "Together these used 10 vCPU-minutes.", "Of these, the runs added for a study of the band edges with spin–orbit coupling (methods run: r²SCAN, r²SCAN+SOC) used 3.7 vCPU-minutes.", "A calculation may also rest on runs that weren't added for it."]}}